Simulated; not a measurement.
{"formula": "AmP", "space_group": "Fm-3m", "property": "plasma frequency and Fermi velocity", "method": {"name": "r²SCAN", "program": "The DFT code and BoltzTraP2 26.3.1", "known_error": "In our tests on 28 metals, its plasma frequencies missed the measured ones by 13% in the median and were mostly too high, most of all in the magnets Fe and FeSn, at 1.7 and 2.6 times the measured."}, "notes": ["BoltzTraP2 interpolated the bands from 145 irreducible k-points. The sums over the Fermi surface are at 300 K, without spin–orbit coupling. The plasma frequency is Drude's, unscreened. All electrons are taken to have one mean free path λ, which isn't calculated. Correlations that make electrons heavier are left out.", "In reality an actinide's 5f bands are much changed by spin–orbit coupling and by correlation, which are left out, so these figures are only a rough guide wherever those bands reach the Fermi level.", "These are the figures of the magnetic order that is given, and can change much with that order.", "The remaining notes are on the crystal's structure and ground state.", "Nearly all the compounds of Am from which the hull is built are copies of like elements' compounds, so a missing competing phase is likelier than usual.", "A partly filled 5f shell has several states in r²SCAN, and a calculation can end in one that is up to 0.1 eV per atom above the lowest, with another gap and another ranking of the magnetic orders. In our tests, r²SCAN's volumes for metals with moments on americium ran from 4 to 15% too large. In our tests against measurement, r²SCAN bound trivalent americium too weakly, by about 0.8 eV for each Am atom, and tetravalent by 0.4. So it can make americium divalent where it really isn't.", "The ground state's moments on americium are the spins alone, without the orbital moments that spin–orbit coupling brings. In trivalent americium, the usual kind, the orbital moment cancels the spin, so americium may really have no moment.", "DFT can miss strong correlation in the 5f bands of americium, so the real states at the Fermi level may be quite different.", "r²SCAN can give a metal moments that are too large, or that the real one lacks, and can choose the wrong order."], "caution": "The crystal's structure or ground state is in some doubt; see the notes after the results.", "values": {"plasma_frequency_eV": 3.07, "rms_fermi_velocity_1e5_m_per_s": 2.58, "resistivity_times_mean_free_path_1e-16_ohm_m2": 14.1, "spin_polarisation_of_current_percent": 100}, "structure": {"cell": {"a": 5.781}, "sites": [["Am", "4a", 0, 0, 0], ["P", "4b", 0.5, 0.5, 0.5]], "relaxed_in": "r²SCAN", "starting_structure": "a measured one from the Crystallography Open Database"}, "ground_state": {"method": "r²SCAN", "program": "dft", "energy_above_hull_meV_per_atom": 0, "magnetic_order": "ferromagnetic"}, "notes_on_the_results": {"notes": ["The mean plasma frequency is 3.07 eV for the majority spin and 0.01 eV for the minority spin, which add in squares. In these sums the two spins have 1.30 and 0.00 states per eV and atom. With one relaxation time, the current's spin polarisation is 100%, in favour of the majority spin.", "The remaining notes are on the crystal's structure and ground state.", "Spin–orbit coupling takes the ground state's density of states at the Fermi level from 1.26 to 1.98 per eV per atom. So large a change may come from a sharp peak, and is then unreliable."]}, "run_times": {"this_property": ["r²SCAN single point with band energies, 3 runs (2 atoms, 16×16×16 k-mesh, spin-polarised): from 15 s (bands at 72 k-points) to 19 s (bands at 320 k-points) on 4 vCPUs (AMD EPYC), summing to 50 s.", "BoltzTraP2, band interpolation and Boltzmann transport, 2 runs (2 atoms, 9 bands): 8 s (72 irreducible k-points) and 10 s (145 irreducible k-points) on 4 vCPUs (Intel Xeon).", "Together these used 4.5 vCPU-minutes."]}}